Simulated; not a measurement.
{"formula": "C8H8Cl2CoN2S2", "space_group": "C2/c", "property": "effective masses", "method": {"name": "r²SCAN+rVV10 without spin–orbit coupling or phonons, as the bare bands' conductivity masses, averaged over each edge's carriers at 300 K", "program": "The DFT code and BoltzTraP2 26.3.1", "known_error": "We have no test on magnets or on bands as narrow as its electrons' and holes', whose masses depend strongly on the functional, and whose real carriers often hop as small polarons."}, "notes": ["A carrier's mass is the harmonic mean over directions.", "The distance to the next band is the least at one k-point, among the states within 0.1 eV of the edge.", "A density-of-states mass is that of one band with both spins which would hold as many carriers.", "The moments are held in their order, which a real crystal may have lost at 300 K. Another order, even of nearly the same energy, can halve or double a heavy mass.", "Coordinates of k are in the reciprocal axes of the conventional cell.", "The remaining notes are on the crystal's structure and ground state.", "Without a U, the gap in r²SCAN+rVV10 of a compound with moments on an open d shell can be several times too narrow.", "r²SCAN+rVV10 can choose the wrong magnetic order, or give one to a crystal that really has none."], "caution": "Some of these results are doubtful; see the notes after them.", "values": {"electron_mass_mₑ": 3.5, "electron_masses_by_direction_mₑ": {"at 12° from the normal to the bc plane": 1.6, "at 12° from c": 5.9, "along b": 21}, "electron_density_of_states_mass_mₑ": 4.9, "effective_density_of_conduction_states_at_300_K_per_cm3": 2.8e+20, "conduction_bottom_at": "zone-boundary point k = (0, 1, 0)", "distance_to_the_next_conduction_band_of_its_spin_eV": 0.0, "distance_to_the_conduction_bottom_of_the_other_spin_eV": 0.43, "hole_mass_mₑ": 3.0, "hole_masses_by_direction_mₑ": {"at 7° from the normal to the bc plane": 1.2, "at 7° from c": 12, "along b": 19}, "hole_density_of_states_mass_mₑ": 4.3, "effective_density_of_valence_states_at_300_K_per_cm3": 2.2e+20, "valence_top_at": "near k = (0.07, 0, −0.29)", "distance_to_the_next_valence_band_of_its_spin_eV": 0.0, "distance_to_the_valence_top_of_the_other_spin_eV": 0.39}, "structure": {"cell": {"a": 10.34, "b": 15.389, "c": 7.285, "beta": 102.85}, "sites": [["N", "8f", 0.2458, 0.1592, 0.1316], ["H", "4e", 0, 0.3266, 0.25], ["H", "4e", 0, 0.6482, 0.25], ["H", "8f", 0.1572, 0.1892, 0.0828], ["H", "8f", 0.2004, 0.4063, 0.41], ["H", "8f", 0.1906, 0.3122, 0.7577], ["Co", "4e", 0, 0.8744, 0.25], ["C", "4e", 0, 0.3969, 0.25], ["C", "4e", 0, 0.5778, 0.25], ["C", "8f", 0.1123, 0.4417, 0.3409], ["C", "8f", 0.1142, 0.4674, 0.838], ["C", "8f", 0.2369, 0.4206, 0.9246], ["S", "8f", 0.1487, 0.0284, 0.907], ["Cl", "8f", 0.0762, 0.2123, 0.5499]], "relaxed_in": "r²SCAN+rVV10", "starting_structure": "a measured one from the Crystallography Open Database"}, "ground_state": {"method": "r²SCAN+rVV10", "program": "dft", "energy_above_hull_meV_per_atom": 228, "magnetic_order": "ferromagnetic", "kind_of_order_is_decided_in_this_method": false}, "notes_on_the_results": {"notes": ["The conduction band comes within 0.02 eV of its bottom at a point near k = (0.07, 0, −0.29) too.", "The gap of these bands, 1.48 eV, is well under HSE06's, 2.93, but HSE06 can overstate the gaps of such compounds, so either may be the nearer.", "The remaining notes are on the crystal's structure and ground state.", "Its volume ends 5% smaller than in the measured structure from which it began. The calculation leaves out thermal and zero-point expansion.", "The magnetic order is undecided, since the lowest states are too close to rank with confidence.", "The gap depends on the order: in r²SCAN+rVV10 and on the same k-points, another state, with opposed spins and no net moment, has a gap that is 0.05 eV wider."]}, "run_times": {"this_property": ["r²SCAN+rVV10 single point with band energies, 7 runs (46 atoms, 80 k-points, spin-polarised): from 33 s (bands at 1 k-point) to 2.3 min (bands at 320 k-points) on 16 vCPUs (AMD EPYC), summing to 9.4 min.", "BoltzTraP2, band interpolation and Boltzmann transport (46 atoms, 12 bands, 590 irreducible k-points): 15 s on 4 vCPUs (Intel Xeon).", "Together these used 2.5 vCPU-hours."]}}